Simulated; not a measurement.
{"formula": "CsPb3Cl7", "space_group": "C2/m", "property": "Bader charges", "method": {"name": "r²SCAN+rVV10, with Bader's analysis of the density", "program": "our DFT code", "known_error": "In our tests on over 100 crystals, our DFT code's and VASP's mean charges of an element differed by 0.01 e in the median, and by about 0.3 e at most, in perchlorates, where our DFT code's match a calculation with all the electrons."}, "notes": ["A Bader charge is not an oxidation state: in a salt it's usually smaller, and in an alloy it also counts how the atoms share the space.", "Our own script averages the atoms' charges, and gives any maximum of the density on a bond between two like atoms of a non-metal or metalloid to those atoms.", "The values leave out spin–orbit coupling.", "The remaining notes are on the crystal's structure and ground state.", "Without spin–orbit coupling, the gap in r²SCAN+rVV10 of a halide of Tl or Pb is typically about 10% too narrow.", "With spin–orbit coupling a gap in r²SCAN+rVV10 is usually too narrow, so it needn't be nearer the real one than the gap without."], "values": {"mean_charges_e": {"Cs": 0.87, "Pb": 1.34, "Cl": -0.7}, "mean_basin_volumes_Å3": {"Cs": 37.6, "Pb": 23.9, "Cl": 31.3}}, "structure": {"cell": {"a": 8.958, "b": 10.539, "c": 7.189, "beta": 104.72}, "sites": [["Cs", "2a", 0, 0, 0], ["Pb", "2b", 0, 0.5, 0], ["Pb", "4h", 0, 0.2705, 0.5], ["Cl", "2c", 0, 0, 0.5], ["Cl", "4i", 0.3496, 0, 0.3043], ["Cl", "8j", 0.185, 0.2981, 0.2206]], "relaxed_in": "r²SCAN+rVV10", "starting_structure": "a calculated one from the Alexandria database"}, "ground_state": {"method": "r²SCAN+rVV10", "program": "our DFT code", "energy_above_hull_meV_per_atom": 54, "magnetic_order": "none"}, "run_times": {"this_property": ["Our DFT code, r²SCAN+rVV10 single point with Bader charges (11 atoms, 147 k-points): 16 s on 16 vCPUs (Intel Xeon)."]}}